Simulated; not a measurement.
{"formula": "Li2PaUO6", "space_group": "R-3", "property": "electric field gradients and quadrupole couplings", "method": {"name": "r²SCAN", "program": "dft", "known_error": "In our tests on 74 crystals, none a known magnet or with a U, 83 quadrupole couplings lay typically 10% from the measured ones, but small ones can be far off, and in four salts with nearly degenerate d orbitals Fe's Mössbauer splittings were mostly 1.6 to 3 times too large."}, "notes": ["The gradients are for atoms at rest. Vzz is the tensor's principal value of largest size. A coupling is the size of eQVzz/h, for the isotope's tabulated quadrupole moment Q (Stone, IAEA, INDC(NDS)-0833, 2021).", "Spin–orbit coupling is left out, which can move the gradients at and beside Pa and U. In our tests it moved some heavy elements' by next to nothing, and Bi's in Bi₂Se₃ by over half.", "The gradients are those of the magnetic state, whose order, uneven filling of the orbitals or slight distortion can give a site a gradient or an asymmetry that the structure's symmetry forbids. Where it makes a site's atoms differ, the largest is given. An NQR line leaves out the hyperfine field of that order, which would split it.", "The remaining notes are on the crystal's structure and ground state.", "Few compounds of Pa have been made, so a missing competing phase is likelier than usual.", "A partly filled 5f shell has several states in r²SCAN, and a calculation can end in one that is up to 0.1 eV per atom above the lowest, with another gap and another ranking of the magnetic orders.", "The ground state's moments on uranium are the spins alone, without the orbital moments that spin–orbit coupling brings. The real moments on uranium, and their order, may be quite different, or they may vanish.", "r²SCAN puts the filled 5f levels of uranium too high and the empty ones too low, so the real gap may be much wider than r²SCAN's, as it was by 1.5 to 2 eV in our tests of three dioxides.", "With spin–orbit coupling a gap in r²SCAN is usually too narrow, so it needn't be nearer the real one than the gap without.", "r²SCAN can choose the wrong magnetic order, or give one to a crystal that really has none."], "caution": "The crystal's structure or ground state is in some doubt; see the notes after the results.", "values": {"sites": {"Li": {"Vzz_1e21_V_per_m2": 0.26, "asymmetry": 0.0, "Vzz_axis": "along c", "isotope": "7Li", "quadrupole_coupling_size_MHz": 0.256, "highest_NQR_line_MHz": 0.128}, "Pa": {"Vzz_1e21_V_per_m2": null}, "U": {"Vzz_1e21_V_per_m2": null}, "O": {"Vzz_1e21_V_per_m2": 0.96, "asymmetry": 0.62, "isotope": "17O", "quadrupole_coupling_size_MHz": 0.596, "highest_NQR_line_MHz": 0.168}}}, "structure": {"cell": {"a": 5.429, "c": 15.277}, "sites": [["Li", "6c", 0, 0, 0.2273], ["Pa", "3a", 0, 0, 0], ["U", "3b", 0, 0, 0.5], ["O", "18f", 0.0045, 0.3554, 0.7533]], "relaxed_in": "r²SCAN", "starting_structure": "a calculated one from the Alexandria database"}, "ground_state": {"method": "r²SCAN", "program": "dft", "energy_above_hull_meV_per_atom": 22, "magnetic_order": "ferromagnetic", "kind_of_order_is_decided_in_this_method": false}, "notes_on_the_results": {"notes": ["In 10²¹ V/m², Vzz comes out as −25.9 (asymmetry 0.00) at Pa and +3.65 (asymmetry 0.00) at U. That isn't given as a value, since the f shell may be partly filled, and this calculation can't be relied on for which of its orbitals are filled.", "The remaining notes are on the crystal's structure and ground state.", "The magnetic order is undecided, since the lowest states are too close to rank with confidence.", "The gap depends on the order: in r²SCAN and on the same k-points, another state, with opposed spins and no net moment, has a gap that is 0.09 eV wider."]}, "run_times": {"this_property": ["r²SCAN single point with electric field gradients (10 atoms, 392 k-points, spin-polarised): 28 s on 16 vCPUs (Intel Xeon)."]}}